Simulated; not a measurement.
{"series": "A free film of polar orthorhombic (Pca2₁) ZrO2 with (011) faces, 8 layers of cations thick, at +1.5% biaxial strain", "what_changes": "what cancels the polarisation's bound charge", "about": "These values are gathered from the members' own records, and the series may have further members that aren't given here. A pair of members is compared in the methods that have both. The methods disagree on it if two put it in opposite orders, each by more than any stated margin, and it's otherwise too close to tell if one is within that margin. Signs are counted likewise. A percentage is null where the mean size is within the margin. Agreement between methods doesn't show that they're right.", "quantities": [{"quantity": "the film's gap, in eV", "methods_and_checks": [{"for": ["nothing"], "about": "Single points, in VASP unless another code is named, on r²SCAN+rVV10 structures that the learned potential PET-MAD searched, at 0 K with static nuclei. One-shot HSE06 is HSE06's energy and levels on r²SCAN+rVV10's orbitals, without self-consistency. The crystals' ionisation energies in HSE06, one-shot or self-consistent, against 9 from photoemission on oxides and GaN: 7% off on average (our mark is 10%), and 3 are too large in size; the changes between them are 71% off (mark 50%), and 24 of 27 go the right way. This missed our marks. A search with twice the effort, from another seed, found a lower form, by over 0.02 J/m², in 0 of 40 bare films that keep their phase. The largest gain was 0.00 J/m², or 0% of their mean surface energy. The records give the forms so found, but a film with no such start may have missed as much. One-shot gaps are wider than self-consistent ones by 10% in TiO2, 32% in CeO2, and within 5% of them in our other compounds that had both."}, {"for": ["1 × (OH⁻ added on the polarisation's positive face and H⁺ added on its negative one)"], "about": "Single points, in VASP unless another code is named, on r²SCAN+rVV10 structures that the learned potential PET-MAD searched, at 0 K with static nuclei. One-shot HSE06 is HSE06's energy and levels on r²SCAN+rVV10's orbitals, without self-consistency. The crystals' ionisation energies in HSE06, one-shot or self-consistent, against 9 from photoemission on oxides and GaN: 7% off on average (our mark is 10%), and 3 are too large in size; the changes between them are 71% off (mark 50%), and 24 of 27 go the right way. This missed our marks. A search with twice the effort, from another seed, found a lower form, by over 0.02 J/m², in 3 of 34 films with an ending or moved ions that keep their phase. The largest gain was 0.09 J/m², or 8% of their mean surface energy. The records give the forms so found, but a film with no such start may have missed as much. With hydrogen on the faces, the levels depend on which of several nearly tied arrangements is lowest. In 33 of our first 94 watered films with several forms, those within 0.1 eV of each other differed by over 0.5 eV in the vacuum's step, and by up to 1.9 eV, or 30% of an ionisation energy. One-shot gaps are wider than self-consistent ones by 10% in TiO2, 32% in CeO2, and within 5% of them in our other compounds that had both."}], "members": [{"member": "nothing", "note": "It has left its phase, as it was cut.", "r²SCAN+rVV10": 4.23, "one-shot HSE06": 5.42, "HSE06": 5.31}, {"member": "1 × (OH⁻ added on the polarisation's positive face and H⁺ added on its negative one)", "r²SCAN+rVV10": 3.66, "one-shot HSE06": 4.85, "HSE06": 4.62}], "agreement": {"margin": 0.05, "all methods": {"on_each_member's_sign": {"agree": 2, "disagree": 0}, "on_each_pair's_order": {"agree": 1, "disagree": 0}}, "one-shot HSE06 against r²SCAN+rVV10": {"on_each_member's_sign": {"agree": 2, "disagree": 0}, "on_each_pair's_order": {"agree": 1, "disagree": 0}, "mean_difference": 1.19, "mean_absolute_difference_as_percent_of_the_mean_size": 30.2, "mean_absolute_difference_in_changes_between_members_as_percent_of_their_mean_size": 0.0}, "HSE06 against r²SCAN+rVV10": {"on_each_member's_sign": {"agree": 2, "disagree": 0}, "on_each_pair's_order": {"agree": 1, "disagree": 0}, "mean_difference": 1.02, "mean_absolute_difference_as_percent_of_the_mean_size": 25.9, "mean_absolute_difference_in_changes_between_members_as_percent_of_their_mean_size": 21.1}}}, {"quantity": "the vacuum's level beside the polarisation's negative face, over that beside its positive one, in eV", "methods_and_checks": [{"for": ["nothing"], "about": "Single points, in VASP unless another code is named, on r²SCAN+rVV10 structures that the learned potential PET-MAD searched, at 0 K with static nuclei. One-shot HSE06 is HSE06's energy and levels on r²SCAN+rVV10's orbitals, without self-consistency. It hasn't been checked against measurements. A search with twice the effort, from another seed, found a lower form, by over 0.02 J/m², in 0 of 40 bare films that keep their phase. The largest gain was 0.00 J/m², or 0% of their mean surface energy. The records give the forms so found, but a film with no such start may have missed as much."}, {"for": ["1 × (OH⁻ added on the polarisation's positive face and H⁺ added on its negative one)"], "about": "Single points, in VASP unless another code is named, on r²SCAN+rVV10 structures that the learned potential PET-MAD searched, at 0 K with static nuclei. One-shot HSE06 is HSE06's energy and levels on r²SCAN+rVV10's orbitals, without self-consistency. It hasn't been checked against measurements. A search with twice the effort, from another seed, found a lower form, by over 0.02 J/m², in 3 of 34 films with an ending or moved ions that keep their phase. The largest gain was 0.09 J/m², or 8% of their mean surface energy. The records give the forms so found, but a film with no such start may have missed as much. With hydrogen on the faces, the levels depend on which of several nearly tied arrangements is lowest. In 33 of our first 94 watered films with several forms, those within 0.1 eV of each other differed by over 0.5 eV in the vacuum's step, and by up to 1.9 eV, or 30% of an ionisation energy."}], "members": [{"member": "nothing", "note": "It has left its phase, as it was cut.", "r²SCAN+rVV10": -0.01, "r²SCAN": -0.01, "PBEsol": -0.01, "LDA": -0.01}, {"member": "1 × (OH⁻ added on the polarisation's positive face and H⁺ added on its negative one)", "r²SCAN+rVV10": -1.38, "r²SCAN": -1.42, "PBEsol": -1.23, "LDA": -1.2}], "agreement": {"margin": 0.05, "all methods": {"on_each_member's_sign": {"agree": 1, "disagree": 0, "too_close_to_tell": 1}, "on_each_pair's_order": {"agree": 1, "disagree": 0}}, "r²SCAN against r²SCAN+rVV10": {"on_each_member's_sign": {"agree": 1, "disagree": 0, "too_close_to_tell": 1}, "on_each_pair's_order": {"agree": 1, "disagree": 0}, "mean_difference": -0.02, "mean_absolute_difference_as_percent_of_the_mean_size": 2.9, "mean_absolute_difference_in_changes_between_members_as_percent_of_their_mean_size": 2.9}, "PBEsol against r²SCAN+rVV10": {"on_each_member's_sign": {"agree": 1, "disagree": 0, "too_close_to_tell": 1}, "on_each_pair's_order": {"agree": 1, "disagree": 0}, "mean_difference": 0.075, "mean_absolute_difference_as_percent_of_the_mean_size": 10.8, "mean_absolute_difference_in_changes_between_members_as_percent_of_their_mean_size": 10.9}, "LDA against r²SCAN+rVV10": {"on_each_member's_sign": {"agree": 1, "disagree": 0, "too_close_to_tell": 1}, "on_each_pair's_order": {"agree": 1, "disagree": 0}, "mean_difference": 0.09, "mean_absolute_difference_as_percent_of_the_mean_size": 12.9, "mean_absolute_difference_in_changes_between_members_as_percent_of_their_mean_size": 13.1}}}]}